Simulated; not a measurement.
{"formula": "RuTa2O7F", "space_group": "Cmmm", "property": "infrared spectrum", "method": {"name": "r²SCAN, from the harmonic vibrations at Γ and the Born charges, with those charges from Berry phases, and with the electronic permittivity in HSE06", "program": "dft", "known_error": "In our tests of r²SCAN on 200 measured infrared and Raman lines of 41 crystals, half of the frequencies were within 1.6% and nine in ten within 7%, soft ones worst, but no intensity was compared with a measurement; none of those tests was on a magnet."}, "notes": ["By symmetry, the optical modes are 4Ag + 4B1g + B2g + 3B3g, seen in Raman spectra alone; 5B1u + 6B2u + 6B3u, seen in infrared spectra alone; and Au, seen in neither.", "Only a few kinds of bond are examined in naming a mode's motion, so it may also stretch others.", "The lines are at their harmonic, transverse frequencies. Stability away from Γ wasn't calculated. Intensities are areas, averaged over directions and for a mole of the formula as it's written. A relative one has the largest as 100, and is null where symmetry forbids the line. Brackets give the direction of the field that is absorbed. Only the main shares of the kinetic energy are given.", "The values leave out spin–orbit coupling.", "The remaining notes are on the crystal's structure and ground state.", "The magnetic orders were compared without spin–orbit coupling, which is strong on Ru, and can change which is lowest.", "r²SCAN can choose the wrong magnetic order, or give one to a crystal that really has none."], "caution": "Some of these results are doubtful; see the notes after them.", "values": {"infrared_active_lines": 17, "strongest_line_cm-1": 178, "its_intensity_km_per_mol": 10418, "total_intensity_km_per_mol": 34020, "highest_polar_longitudinal_frequency_cm-1": 864, "lines": [{"frequency_cm-1": 72, "symmetry": "B3g", "relative_intensity": null, "raman_active": true, "kinetic_energy": "Ta 98%"}, {"frequency_cm-1": 81, "symmetry": "B1u (∥ c)", "relative_intensity": 15, "raman_active": false, "kinetic_energy": "Ru 78%, Ta 21%"}, {"frequency_cm-1": 148, "symmetry": "B3u (∥ a)", "relative_intensity": 10, "raman_active": false, "kinetic_energy": "O 50%, Ta 29%, Ru 19%"}, {"frequency_cm-1": 177, "symmetry": "B3u (∥ a)", "relative_intensity": 4, "raman_active": false, "kinetic_energy": "O 68%, Ru 24%"}, {"frequency_cm-1": 178, "symmetry": "B1u (∥ c)", "relative_intensity": 100, "raman_active": false, "kinetic_energy": "O 45%, F 35%, Ta 16%"}, {"frequency_cm-1": 190, "symmetry": "Ag", "relative_intensity": null, "raman_active": true, "kinetic_energy": "Ta 75%, O 25%"}, {"frequency_cm-1": 200, "symmetry": "B2u (∥ b)", "relative_intensity": 9, "raman_active": false, "kinetic_energy": "O 76%, Ru 16%"}, {"frequency_cm-1": 204, "symmetry": "B1g", "relative_intensity": null, "raman_active": true, "kinetic_energy": "O 55%, Ta 45%"}, {"frequency_cm-1": 222, "symmetry": "B1u (∥ c)", "relative_intensity": 36, "raman_active": false, "kinetic_energy": "F 58%, O 41%"}, {"frequency_cm-1": 233, "symmetry": "B1g", "relative_intensity": null, "raman_active": true, "kinetic_energy": "Ta 54%, O 46%"}, {"frequency_cm-1": 267, "symmetry": "B3u (∥ a)", "relative_intensity": 0, "raman_active": false, "kinetic_energy": "F 72%, O 15%"}, {"frequency_cm-1": 274, "symmetry": "Ag", "relative_intensity": null, "raman_active": true, "kinetic_energy": "O 75%, Ta 25%"}, {"frequency_cm-1": 276, "symmetry": "B2g", "relative_intensity": null, "raman_active": true, "kinetic_energy": "O 100%"}, {"frequency_cm-1": 276, "symmetry": "B2u (∥ b)", "relative_intensity": 3, "raman_active": false, "kinetic_energy": "O 44%, Ta 30%, Ru 26%"}, {"frequency_cm-1": 304, "symmetry": "B3g", "relative_intensity": null, "raman_active": true, "kinetic_energy": "O 100%"}, {"frequency_cm-1": 327, "symmetry": "Au", "relative_intensity": null, "raman_active": false, "kinetic_energy": "O 100%"}, {"frequency_cm-1": 349, "symmetry": "B3u (∥ a)", "relative_intensity": 2, "raman_active": false, "kinetic_energy": "O 64%, Ru 29%"}, {"frequency_cm-1": 404, "symmetry": "B2u (∥ b)", "relative_intensity": 4, "raman_active": false, "kinetic_energy": "O 58%, Ru 38%"}, {"frequency_cm-1": 414, "symmetry": "B1u (∥ c)", "relative_intensity": 22, "raman_active": false, "kinetic_energy": "O 98%", "motion": "stretches Ru–O"}, {"frequency_cm-1": 443, "symmetry": "B2u (∥ b)", "relative_intensity": 17, "raman_active": false, "kinetic_energy": "F 52%, O 44%"}, {"frequency_cm-1": 444, "symmetry": "B3u (∥ a)", "relative_intensity": 10, "raman_active": false, "kinetic_energy": "O 97%", "motion": "stretches Ru–O and Ta–O"}, {"frequency_cm-1": 508, "symmetry": "B1g", "relative_intensity": null, "raman_active": true, "kinetic_energy": "O 99%", "motion": "stretches Ta–O"}, {"frequency_cm-1": 519, "symmetry": "B2u (∥ b)", "relative_intensity": 14, "raman_active": false, "kinetic_energy": "O 71%, F 26%", "motion": "stretches Ru–O and Ta–O"}, {"frequency_cm-1": 534, "symmetry": "B3u (∥ a)", "relative_intensity": 19, "raman_active": false, "kinetic_energy": "O 85%", "motion": "stretches Ta–O"}, {"frequency_cm-1": 550, "symmetry": "B3g", "relative_intensity": null, "raman_active": true, "kinetic_energy": "O 98%", "motion": "stretches Ta–O"}, {"frequency_cm-1": 574, "symmetry": "Ag", "relative_intensity": null, "raman_active": true, "kinetic_energy": "O 100%", "motion": "stretches Ta–O"}, {"frequency_cm-1": 575, "symmetry": "B1u (∥ c)", "relative_intensity": 58, "raman_active": false, "kinetic_energy": "O 96%", "motion": "stretches Ta–O"}, {"frequency_cm-1": 677, "symmetry": "B1g", "relative_intensity": null, "raman_active": true, "kinetic_energy": "O 100%", "motion": "stretches Ru–O and Ta–O"}, {"frequency_cm-1": 739, "symmetry": "B2u (∥ b)", "relative_intensity": 2, "raman_active": false, "kinetic_energy": "O 88%", "motion": "stretches Ta–O"}, {"frequency_cm-1": 831, "symmetry": "Ag", "relative_intensity": null, "raman_active": true, "kinetic_energy": "O 100%", "motion": "stretches Ru–O and Ta–O"}]}, "structure": {"cell": {"a": 6.441, "b": 10.538, "c": 3.794}, "sites": [["Ru", "2a", 0, 0, 0], ["Ta", "4i", 0, 0.3034, 0], ["O", "2d", 0, 0, 0.5], ["O", "4j", 0, 0.3201, 0.5], ["O", "8p", 0.1873, 0.1464, 0], ["F", "2b", 0.5, 0, 0]], "relaxed_in": "r²SCAN", "starting_structure": "a calculated one, made by putting other elements into a structure from the Materials Project or the Crystallography Open Database and relaxing it with the learned potential PET-OMat"}, "ground_state": {"method": "r²SCAN", "program": "dft", "energy_above_hull_meV_per_atom": 15, "magnetic_order": "antiferromagnetic"}, "notes_on_the_results": {"notes": ["For one entry of the Born tensor of the site Ru, r²SCAN gives 17.82 e and HSE06 gives 22.80 e. So large a difference is rare in our runs, and either calculation's Born charges may be far off, as may any figure that rests on them.", "The DFT code puts the error of ε∞ from its k-points at 0.22, or 2.5% of its mean, which is within the 5% that we allow. In our tests HSE06's electronic permittivity was 5% below the measured one in MnO, and 7 to 25% below PBEsol+U's in four oxides.", "The Born charges, as means over directions and each element's atoms, are 10.32 for Ru, 7.67 for Ta, −3.42 for O and −1.72 for F. A line's dipole needn't follow from the mean Born charges, since their principal values run from 4.71 to 17.82 for Ru, from 6.29 to 9.59 for Ta, from −14.09 to −0.57 for O and from −3.37 to −0.88 for F.", "The remaining notes are on the crystal's structure and ground state.", "Without a U, the gap in r²SCAN of a compound with moments on an open d shell can be several times too narrow."]}, "run_times": {"this_property": ["r²SCAN finite-difference Γ-point phonons with their ground state (22 atoms, 144 k-points, spin-polarised): 8.5 min on 16 vCPUs (Intel Xeon).", "r²SCAN single point with Berry-phase polarisation, 17 runs (22 atoms, 6×6×6 k-mesh, spin-polarised): 22 s to 2.0 min each on 16 vCPUs (Intel Xeon), summing to 18 min.", "HSE06 single point (22 atoms, 32 k-points, spin-polarised): 43 s on 16 vCPUs (Intel Xeon).", "HSE06 DFPT permittivity and Born charges with their ground state (22 atoms, 32 k-points, 192-point k-mesh for the field's response in a reduced basis, 2×2×2 k-mesh for the exact exchange in that response, spin-polarised): 93 min on 32 vCPUs (Intel Xeon).", "Together these used 57 vCPU-hours."]}}